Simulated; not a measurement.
{"subject": "Diffusion of Cu along the Σ5 (210)[001] symmetric tilt boundary of W (bcc)", "series": ["Solutes and the host's own atoms diffusing along the Σ5 (210)[001] symmetric tilt boundary of W (bcc), in which the moving element changes", "Diffusion of Cu along grain boundaries of W (bcc), in which the boundary changes", "Diffusion of Cu along the Σ5 (210)[001] symmetric tilt boundary of metals, in which the host changes"], "method": "Plane-wave PAW r²SCAN, at a cutoff of 450 eV, with no spin–orbit coupling, zero-point energy, tunnelling or entropy. The periodic cell has 146 sites and one defect, 7.1 Å from its images. Its size is fixed, as are the atoms at its second boundary, 13.2 Å away. The perfect crystal's cell has 128 sites, and meshes that are about as dense. A learned potential proposed the defect's forms and the hops between them, some of several atoms at once, within about 4.5 Å of the boundary. An optimiser of ours then relaxed on r²SCAN's forces the forms that might be lowest, and the forms and saddles of the lowest routes, aiming at 0.03 eV/Å, on 4 k-points and with a Gaussian smearing of 0.25 eV. Those runs had no spin. It passed by those of the host's hops that the potential, corrected by the case's DFT results, put about 0.3 eV or more under their route's top. Hops in which atoms pass from site to site in a ring round the cell were left out. Each relaxed hop was traced from end to end, in steps that move no atom by more than about 1 Å, so a short one may have no points but its ends and its top. No frequencies were calculated. Each energy is a single point on 24 k-points, with a search for lower electronic states, extrapolated from a smearing of 0.15 eV. There the program solves a few k-points and interpolates to the rest, and the search's trials take a coarser mesh. The other methods are such single points on r²SCAN's deciding structures, on 24 k-points, scaled to their own volume of W: PBEsol (360 eV, lengths × 0.9952) and RPBE (360 eV, lengths × 1.0091). Lengths, charges and moments are r²SCAN's. A route is a chain of hops that carries Cu on without end, at least partly along the named direction, and its migration barrier is its highest point over that defect's lowest form. A guest and its vacancy or extra atom travel together, within about half the cell's width, so routes on which they part are left out. Each activation energy counts from the lowest state in its own cell, so where the boundary binds the mover it can have a higher one than the crystal and still carry more. An activation energy adds the cost of forming that defect from the lowest state of Cu in the same cell, with the host's atoms taken from or given to the perfect crystal.", "known_errors": "In random cases without a gap, a second search, twice as hard and on another potential, changed the easiest direction's value by 0.03 eV on average (2% of the mean value), and by over 0.1 eV in 4 of 32, and the other direction's by 0.02 eV on average (1% of the mean value), and by over 0.1 eV in 3 of 32. In tests, mostly of metals' grain boundaries, a new search in a cell of about twice the area changed the easiest direction's value by 0.15 eV on average (8% of the mean value), and by over 0.1 eV in 7 of 12, and the other direction's by 0.13 eV on average (6% of the mean value), and by over 0.1 eV in 3 of 11. One ordered boundary or interface at 0 K isn't a real one, which is more disordered and has many routes.", "lab_check": "This sort missed its lab check, of activation energies in metals. Differences between guests in one metal were off by 0.41 eV, or 148% of their measured size. Differences between metals' self-diffusion were off by 0.50 eV, or 54% of their measured size. Most guests' measurements are of the triple product, which includes segregation, and were compared with the route's top over the guest in the perfect crystal. The median of three of our higher-energy boundaries stood for a polycrystal. Each was taken in its easiest direction, though a real polycrystal needs the harder ones too.", "clean_boundary": {"method": "r²SCAN", "crystal": "bcc", "sigma": 5, "disorientation_deg": 36.87, "energy_J_m2": 2.856, "excess_volume_A": 0.3, "work_of_separation_J_m2": 5.21, "roomiest_hole_radius_A": 2.09, "roomiest_hole_radius_in_the_bulk_A": 1.77, "repeat_in_coincidence_cells": 4, "found_by": "A search of 7,752 trials on interatomic potentials, ranked by the learned PET-MAD, varied the grains' slide, the boundary's number of atoms and its repeat, at the crystal's composition. r²SCAN relaxed the lowest candidates, and this is the lowest of those that ended soundly, or the simplest that ties with it. Another form lies within 3% of its energy."}, "doubts": ["Some of these results are doubtful; see the notes after them."], "in_the_perfect_crystal": [{"defect": "Cu on a site", "searched": {"PET-MAD": {"starts": 5, "forms": 1}, "r²SCAN": {"forms": 1}}, "forms": [{"form": "A", "Cu": {"neighbours_A": {"W": [2.75, 2.75, 2.75, 2.75, 2.75, 2.75, 2.75, 2.75, 3.13, 3.13, 3.13, 3.13, 3.13, 3.13]}, "next_atom_beyond_those_A": 4.48, "Voronoi_volume_A3": 15.8, "from_the_nearest_W_site_A": 0.0, "Bader_charge_e": -0.23}, "over_the_lowest_form_eV": {"r²SCAN": 0.0}}], "lowest_form_over_the_lowest_state_of_Cu_here_eV": {"r²SCAN": 0.0, "PBEsol": 0.0, "RPBE": 0.0}}, {"defect": "Cu in place of W, with one W vacancy", "searched": {"PET-MAD": {"starts": 25, "forms": 6, "paths": 17}, "r²SCAN": {"forms": 2, "paths": 2, "further_tops_looked_at": 4}}, "forms": [{"form": "A", "Cu": {"neighbours_A": {"W": [2.7, 2.7, 2.7, 2.78, 2.78, 2.78, 2.9, 3.02, 3.02, 3.02, 3.23, 3.24, 3.24]}, "next_atom_beyond_those_A": 4.31, "Voronoi_volume_A3": 17.5, "from_the_nearest_W_site_A": 0.16, "Bader_charge_e": -0.23}, "emptiest_W_site_before_it_was_emptied": {"neighbours_A": {"W": [2.74, 2.74, 2.74, 2.74, 2.74, 2.74, 2.74, 2.74, 3.17, 3.17, 3.17, 3.17, 3.17, 3.17]}, "next_atom_beyond_those_A": 4.48, "Voronoi_volume_A3": 15.9}, "nearest_atom_to_that_site_now_A": 2.58, "Cu_to_that_A": 2.58, "over_the_lowest_form_eV": {"r²SCAN": 0.0}}, {"form": "B", "Cu": {"neighbours_A": {"W": [2.71, 2.71, 2.71, 2.72, 2.76, 2.76, 2.76, 2.76, 3.12, 3.13, 3.13, 3.13, 3.17]}, "next_atom_beyond_those_A": 4.44, "Voronoi_volume_A3": 16.0, "from_the_nearest_W_site_A": 0.03, "Bader_charge_e": -0.34}, "emptiest_W_site_before_it_was_emptied": {"neighbours_A": {"W": [2.74, 2.74, 2.74, 2.74, 2.74, 2.74, 2.74, 2.74, 3.17, 3.17, 3.17, 3.17, 3.17, 3.17]}, "next_atom_beyond_those_A": 4.48, "Voronoi_volume_A3": 15.9}, "nearest_atom_to_that_site_now_A": 2.71, "Cu_to_that_A": 3.14, "over_the_lowest_form_eV": {"r²SCAN": 0.43}}], "lowest_form_over_the_lowest_state_of_Cu_here_eV": {"r²SCAN": 3.37, "PBEsol": 3.24, "RPBE": 3.01}, "main_hops": [{"hop": 1, "between_forms": ["A", "A"], "atoms_that_move_A": [["Cu", 2.42]], "Cu_at_the_top": {"neighbours_A": {"W": [2.63, 2.63, 2.63, 2.63, 2.63, 2.63]}, "next_atom_beyond_those_A": 3.4, "Voronoi_volume_A3": 19.1, "Bader_charge_e": -0.21}, "top_over_its_two_ends_eV": {"r²SCAN": [0.54, 0.54]}, "top_over_the_lowest_form_eV": {"r²SCAN": 0.54}}, {"hop": 2, "between_forms": ["A", "B"], "atoms_that_move_A": [["W", 2.65]], "W_at_the_top": {"neighbours_A": {"W": [2.62, 2.63, 2.72, 2.72, 2.72], "Cu": [2.64]}, "next_atom_beyond_those_A": 3.18, "Voronoi_volume_A3": 19.3, "Bader_charge_e": 0.15}, "top_over_its_two_ends_eV": {"r²SCAN": [1.93, 1.5]}, "top_over_the_lowest_form_eV": {"r²SCAN": 1.93}}], "lowest_route_in_any_direction": {"hops_in_a_repeat": 5, "repeat_A": 2.74, "highest_hop": 2, "migration_barrier_eV": {"r²SCAN": 1.93, "PBEsol": 1.77, "RPBE": 1.74}}}, {"defect": "Cu as an interstitial, or on a site beside an interstitial W atom", "not_calculated": "The learned potential put this defect's forms, and any routes that it found, over 1 eV above another's."}], "at_the_boundary": [{"defect": "Cu on a site", "searched": {"PET-MAD": {"starts": 41, "forms": 25}, "r²SCAN": {"forms": 3}}, "forms": [{"form": "A", "Cu": {"height_A": 0.61, "neighbours_A": {"W": [2.47, 2.49, 2.52, 2.56, 2.57, 2.66, 2.69, 2.88, 2.88, 2.9]}, "next_atom_beyond_those_A": 3.91, "Voronoi_volume_A3": 14.3, "from_the_nearest_W_site_A": 0.5, "Bader_charge_e": -0.6}, "over_the_lowest_form_eV": {"r²SCAN": 0.0}}, {"form": "B", "Cu": {"height_A": 0.6, "neighbours_A": {"W": [2.47, 2.49, 2.53, 2.57, 2.57, 2.66, 2.7, 2.87, 2.88, 2.9]}, "next_atom_beyond_those_A": 3.9, "Voronoi_volume_A3": 14.3, "from_the_nearest_W_site_A": 1.08, "Bader_charge_e": -0.6}, "host_atoms_well_off_their_sites": 2, "over_the_lowest_form_eV": {"r²SCAN": 0.02}}], "lowest_form_over_the_lowest_state_of_Cu_here_eV": {"r²SCAN": 0.0, "PBEsol": 0.0, "RPBE": 0.0}}, {"defect": "Cu in place of W, with one W vacancy", "searched": {"PET-MAD": {"starts": 296, "forms": 339, "paths": 459}, "r²SCAN": {"forms": 51, "paths": 21, "further_tops_looked_at": 14}}, "forms": [{"form": "A", "Cu": {"height_A": 1.08, "neighbours_A": {"W": [2.56, 2.63, 2.63, 2.69, 2.74, 2.79, 2.83, 2.91, 2.96, 3.05]}, "next_atom_beyond_those_A": 3.32, "Voronoi_volume_A3": 16.1, "from_the_nearest_W_site_A": 0.47, "Bader_charge_e": -0.48}, "emptiest_W_site_before_it_was_emptied": {"height_A": 0.32, "neighbours_A": {"W": [2.52, 2.58, 2.63, 2.66, 2.74, 2.78, 2.79, 2.94, 3.04]}, "next_atom_beyond_those_A": 3.29, "Voronoi_volume_A3": 16.1}, "nearest_atom_to_that_site_now_A": 1.48, "Cu_to_that_A": 5.54, "host_atoms_well_off_their_sites": 3, "over_the_lowest_form_eV": {"r²SCAN": 0.0}}, {"form": "B", "Cu": {"height_A": 1.08, "neighbours_A": {"W": [2.56, 2.63, 2.63, 2.68, 2.74, 2.8, 2.84, 2.91, 2.96, 3.04]}, "next_atom_beyond_those_A": 3.34, "Voronoi_volume_A3": 16.1, "from_the_nearest_W_site_A": 0.42, "Bader_charge_e": -0.48}, "emptiest_W_site_before_it_was_emptied": {"height_A": 0.32, "neighbours_A": {"W": [2.52, 2.58, 2.63, 2.66, 2.74, 2.78, 2.79, 2.94, 3.04]}, "next_atom_beyond_those_A": 3.29, "Voronoi_volume_A3": 16.1}, "nearest_atom_to_that_site_now_A": 1.55, "Cu_to_that_A": 3.35, "host_atoms_well_off_their_sites": 3, "over_the_lowest_form_eV": {"r²SCAN": 0.03}}, {"form": "C", "Cu": {"height_A": 1.09, "neighbours_A": {"W": [2.58, 2.6, 2.62, 2.72, 2.72, 2.78, 2.78, 2.96, 2.98, 2.99, 3.15, 3.16, 3.28]}, "next_atom_beyond_those_A": 4.21, "Voronoi_volume_A3": 15.4, "from_the_nearest_W_site_A": 0.18, "Bader_charge_e": -0.37}, "emptiest_W_site_before_it_was_emptied": {"height_A": 0.32, "neighbours_A": {"W": [2.52, 2.58, 2.63, 2.66, 2.74, 2.78, 2.79, 2.94, 3.04]}, "next_atom_beyond_those_A": 3.29, "Voronoi_volume_A3": 16.1}, "nearest_atom_to_that_site_now_A": 1.51, "Cu_to_that_A": 4.18, "host_atoms_well_off_their_sites": 3, "over_the_lowest_form_eV": {"r²SCAN": 0.6}}, {"form": "D", "Cu": {"height_A": 0.82, "neighbours_A": {"W": [2.48, 2.54, 2.58, 2.61, 2.69, 2.75, 2.76, 2.82, 3.08]}, "next_atom_beyond_those_A": 3.84, "Voronoi_volume_A3": 16.7, "from_the_nearest_W_site_A": 1.07, "Bader_charge_e": -0.49}, "emptiest_W_site_before_it_was_emptied": {"height_A": 2.39, "neighbours_A": {"W": [2.62, 2.71, 2.73, 2.73, 2.74, 2.77, 2.79, 3.02, 3.07, 3.11, 3.12, 3.15, 3.23]}, "next_atom_beyond_those_A": 4.15, "Voronoi_volume_A3": 16.2}, "nearest_atom_to_that_site_now_A": 2.11, "Cu_to_that_A": 2.11, "host_atoms_well_off_their_sites": 2, "over_the_lowest_form_eV": {"r²SCAN": 1.28}}, {"form": "E", "Cu": {"height_A": 0.5, "neighbours_A": {"W": [2.51, 2.51, 2.58, 2.6, 2.61, 2.62, 2.71, 2.86, 2.96]}, "next_atom_beyond_those_A": 3.93, "Voronoi_volume_A3": 15.9, "from_the_nearest_W_site_A": 0.81, "Bader_charge_e": -0.56}, "emptiest_W_site_before_it_was_emptied": {"height_A": 1.05, "neighbours_A": {"W": [2.59, 2.66, 2.68, 2.68, 2.74, 2.75, 2.83, 3.07, 3.09, 3.15, 3.21, 3.28, 3.39]}, "next_atom_beyond_those_A": 4.16, "Voronoi_volume_A3": 16.4}, "nearest_atom_to_that_site_now_A": 2.42, "Cu_to_that_A": 2.42, "over_the_lowest_form_eV": {"r²SCAN": 1.46}}, {"form": "F", "Cu": {"height_A": 0.6, "neighbours_A": {"W": [2.47, 2.48, 2.51, 2.52, 2.58, 2.69, 2.8, 2.84, 2.92]}, "next_atom_beyond_those_A": 3.88, "Voronoi_volume_A3": 15.2, "from_the_nearest_W_site_A": 1.1, "Bader_charge_e": -0.63}, "emptiest_W_site_before_it_was_emptied": {"height_A": 1.06, "neighbours_A": {"W": [2.62, 2.65, 2.67, 2.68, 2.72, 2.83, 2.85, 3.04, 3.1, 3.12, 3.14, 3.18, 3.38]}, "next_atom_beyond_those_A": 4.21, "Voronoi_volume_A3": 16.3}, "nearest_atom_to_that_site_now_A": 2.47, "Cu_to_that_A": 2.52, "host_atoms_well_off_their_sites": 2, "over_the_lowest_form_eV": {"r²SCAN": 1.51}}, {"form": "G", "Cu": {"height_A": 0.61, "neighbours_A": {"W": [2.46, 2.48, 2.51, 2.53, 2.56, 2.69, 2.8, 2.84, 2.91]}, "next_atom_beyond_those_A": 3.88, "Voronoi_volume_A3": 15.2, "from_the_nearest_W_site_A": 0.78, "Bader_charge_e": -0.63}, "emptiest_W_site_before_it_was_emptied": {"height_A": 1.06, "neighbours_A": {"W": [2.62, 2.67, 2.68, 2.69, 2.73, 2.75, 2.86, 2.94, 3.09, 3.14, 3.15, 3.18, 3.36]}, "next_atom_beyond_those_A": 4.21, "Voronoi_volume_A3": 16.1}, "nearest_atom_to_that_site_now_A": 2.49, "Cu_to_that_A": 2.57, "over_the_lowest_form_eV": {"r²SCAN": 1.52}}, {"form": "H", "Cu": {"height_A": 0.63, "neighbours_A": {"W": [2.48, 2.5, 2.53, 2.59, 2.6, 2.68, 2.73, 2.87, 2.89]}, "next_atom_beyond_those_A": 3.89, "Voronoi_volume_A3": 16.6, "from_the_nearest_W_site_A": 0.75, "Bader_charge_e": -0.55}, "emptiest_W_site_before_it_was_emptied": {"height_A": 1.52, "neighbours_A": {"W": [2.74, 2.74, 2.75, 2.81, 2.81, 2.84, 2.87]}, "next_atom_beyond_those_A": 3.17, "Voronoi_volume_A3": 18.1}, "nearest_atom_to_that_site_now_A": 2.62, "Cu_to_that_A": 2.99, "over_the_lowest_form_eV": {"r²SCAN": 2.23}}, {"form": "I", "Cu": {"height_A": 1.3, "neighbours_A": {"W": [2.75, 2.81, 2.87, 2.89, 2.9, 2.92, 2.97, 3.03, 3.21, 3.21, 3.22, 3.29, 3.46]}, "next_atom_beyond_those_A": 3.93, "Voronoi_volume_A3": 19.4, "from_the_nearest_W_site_A": 0.26, "Bader_charge_e": -0.19}, "emptiest_W_site_before_it_was_emptied": {"height_A": 1.06, "neighbours_A": {"W": [2.62, 2.67, 2.68, 2.69, 2.73, 2.75, 2.86, 2.94, 3.09, 3.14, 3.15, 3.18, 3.36]}, "next_atom_beyond_those_A": 4.21, "Voronoi_volume_A3": 16.1}, "nearest_atom_to_that_site_now_A": 2.16, "Cu_to_that_A": 2.68, "host_atoms_well_off_their_sites": 5, "over_the_lowest_form_eV": {"r²SCAN": 2.29}}, {"form": "J", "Cu": {"height_A": 1.12, "neighbours_A": {"W": [2.62, 2.62, 2.64, 2.7, 2.81, 2.83, 2.87, 2.89, 3.17]}, "next_atom_beyond_those_A": 3.48, "Voronoi_volume_A3": 19.0, "from_the_nearest_W_site_A": 0.53, "Bader_charge_e": -0.32}, "emptiest_W_site_before_it_was_emptied": {"height_A": 1.52, "neighbours_A": {"W": [2.74, 2.74, 2.75, 2.81, 2.81, 2.84, 2.87]}, "next_atom_beyond_those_A": 3.17, "Voronoi_volume_A3": 18.1}, "nearest_atom_to_that_site_now_A": 2.22, "Cu_to_that_A": 2.22, "over_the_lowest_form_eV": {"r²SCAN": 2.74}}], "lowest_form_over_the_lowest_state_of_Cu_here_eV": {"r²SCAN": 0.94, "PBEsol": 0.95, "RPBE": 0.8}, "main_hops": [{"hop": 1, "between_forms": ["E", "one that isn't listed"], "atoms_that_move_A": [["W", 2.33]], "W_at_the_top": {"height_A": 0.01, "neighbours_A": {"Cu": [2.51], "W": [2.63, 2.64, 2.65, 2.7, 3.07, 3.16, 3.22, 3.26, 3.27]}, "next_atom_beyond_those_A": 3.73, "Voronoi_volume_A3": 18.9, "Bader_charge_e": 0.09}, "top_over_the_lowest_form_eV": {"r²SCAN": 2.45}}, {"hop": 2, "between_forms": ["one that isn't listed", "one that isn't listed"], "atoms_that_move_A": [["W", 2.36]], "W_at_the_top": {"height_A": 0.0, "neighbours_A": {"Cu": [2.51], "W": [2.63, 2.63, 2.64, 2.7]}, "next_atom_beyond_those_A": 3.06, "Voronoi_volume_A3": 18.9, "Bader_charge_e": 0.09}, "top_over_the_lowest_form_eV": {"r²SCAN": 2.47}}, {"hop": 3, "between_forms": ["C", "F"], "atoms_that_move_A": [["Cu", 2.47], ["W", 2.4], ["W", 0.89]], "Cu_at_the_top": {"height_A": 0.54, "neighbours_A": {"W": [2.48, 2.51, 2.52, 2.53, 2.58, 2.65, 2.7, 2.8, 2.86]}, "next_atom_beyond_those_A": 3.78, "Voronoi_volume_A3": 14.7, "Bader_charge_e": -0.63}, "top_over_its_two_ends_eV": {"r²SCAN": [1.9, 0.99]}, "top_over_the_lowest_form_eV": {"r²SCAN": 2.5}}, {"hop": 4, "between_forms": ["E", "G"], "atoms_that_move_A": [["W", 2.37]], "W_at_the_top": {"height_A": 0.01, "neighbours_A": {"Cu": [2.51], "W": [2.62, 2.63, 2.65, 2.69]}, "next_atom_beyond_those_A": 3.09, "Voronoi_volume_A3": 18.9, "Bader_charge_e": 0.09}, "top_over_its_two_ends_eV": {"r²SCAN": [1.06, 1.0]}, "top_over_the_lowest_form_eV": {"r²SCAN": 2.51}}, {"hop": 5, "between_forms": ["I", "J"], "atoms_that_move_A": [["Cu", 2.16], ["W", 1.27], ["W", 1.18], ["W", 1.17], ["W", 1.05], ["W", 1.0]], "Cu_at_the_top": {"height_A": 1.13, "neighbours_A": {"W": [2.58, 2.61, 2.65, 2.73, 2.76, 2.81, 2.83, 3.06, 3.08]}, "next_atom_beyond_those_A": 3.69, "Voronoi_volume_A3": 19.4, "Bader_charge_e": -0.32}, "top_over_its_two_ends_eV": {"r²SCAN": [0.53, 0.08]}, "top_over_the_lowest_form_eV": {"r²SCAN": 2.82}}, {"hop": 6, "between_forms": ["I", "one that isn't listed"], "atoms_that_move_A": [["W", 2.51], ["W", 2.22], ["W", 2.0], ["W", 1.53], ["W", 0.93]], "W_at_the_top": {"height_A": 1.03, "neighbours_A": {"W": [2.7, 2.78, 2.81, 2.84, 2.85, 2.89, 3.08, 3.35], "Cu": [2.78]}, "next_atom_beyond_those_A": 3.45, "Voronoi_volume_A3": 19.7, "Bader_charge_e": 0.11}, "top_over_the_lowest_form_eV": {"r²SCAN": 3.3}}, {"hop": 7, "between_forms": ["D", "H"], "atoms_that_move_A": [["W", 2.84]], "W_at_the_top": {"height_A": 2.02, "neighbours_A": {"Cu": [2.52], "W": [2.55, 2.63, 2.71, 2.81, 3.01, 3.03, 3.12]}, "next_atom_beyond_those_A": 3.47, "Voronoi_volume_A3": 20.1, "Bader_charge_e": 0.14}, "top_over_its_two_ends_eV": {"r²SCAN": [2.07, 1.12]}, "top_over_the_lowest_form_eV": {"r²SCAN": 3.36}}], "lowest_route_along_[001]": {"hops_in_a_repeat": 24, "repeat_A": {"[001]": 12.68, "[1-20]": 0.0}, "highest_hop": 4, "migration_barrier_eV": {"r²SCAN": 2.51, "PBEsol": 2.4, "RPBE": 2.37}}, "lowest_route_along_[1-20]": {"hops_in_a_repeat": 17, "repeat_A": {"[001]": 0.0, "[1-20]": 7.09}, "highest_hop": 7, "migration_barrier_eV": {"r²SCAN": 3.36, "PBEsol": 3.3, "RPBE": 3.13}}}, {"defect": "Cu as an interstitial, or on a site beside an interstitial W atom", "searched": {"PET-MAD": {"starts": 340, "forms": 126, "paths": 504}, "r²SCAN": {"forms": 13, "paths": 11, "further_tops_looked_at": 35}}, "forms": [{"form": "A", "Cu": {"height_A": 0.0, "neighbours_A": {"W": [2.28, 2.28]}, "next_atom_beyond_those_A": 2.53, "Voronoi_volume_A3": 14.0, "from_the_nearest_W_site_A": 1.82, "Bader_charge_e": -0.7}, "over_the_lowest_form_eV": {"r²SCAN": 0.0}}, {"form": "B", "Cu": {"height_A": 0.0, "neighbours_A": {"W": [2.28, 2.28]}, "next_atom_beyond_those_A": 2.53, "Voronoi_volume_A3": 14.0, "from_the_nearest_W_site_A": 1.72, "Bader_charge_e": -0.7}, "over_the_lowest_form_eV": {"r²SCAN": 0.09}}, {"form": "C", "Cu": {"height_A": 0.08, "neighbours_A": {"W": [2.27, 2.29, 2.49, 2.59, 2.72]}, "next_atom_beyond_those_A": 2.87, "Voronoi_volume_A3": 14.4, "from_the_nearest_W_site_A": 1.72, "Bader_charge_e": -0.66}, "host_atoms_well_off_their_sites": 2, "over_the_lowest_form_eV": {"r²SCAN": 0.4}}, {"form": "D", "Cu": {"height_A": 2.35, "neighbours_A": {"W": [2.31, 2.39, 2.39, 2.72, 2.73, 2.73, 2.76, 2.77, 2.77]}, "next_atom_beyond_those_A": 3.28, "Voronoi_volume_A3": 13.8, "from_the_nearest_W_site_A": 0.8, "Bader_charge_e": -0.64}, "W_atom_farthest_off_a_site": {"height_A": 0.15, "neighbours_A": {"Cu": [2.31], "W": [2.55, 2.57, 2.57]}, "next_atom_beyond_those_A": 2.89, "Voronoi_volume_A3": 16.1, "from_the_nearest_W_site_A": 1.53}, "Cu_to_that_A": 2.31, "host_atoms_well_off_their_sites": 1, "over_the_lowest_form_eV": {"r²SCAN": 0.59}}, {"form": "E", "Cu": {"height_A": 1.06, "neighbours_A": {"W": [2.44, 2.46, 2.53, 2.64, 2.8, 2.82, 2.95, 2.99]}, "next_atom_beyond_those_A": 3.13, "Voronoi_volume_A3": 15.7, "from_the_nearest_W_site_A": 0.57, "Bader_charge_e": -0.38}, "W_atom_farthest_off_a_site": {"height_A": 0.0, "neighbours_A": {"W": [2.39, 2.53, 2.59, 2.62, 2.69, 2.73]}, "next_atom_beyond_those_A": 3.07, "Voronoi_volume_A3": 16.2, "from_the_nearest_W_site_A": 1.6}, "Cu_to_that_A": 3.18, "host_atoms_well_off_their_sites": 2, "over_the_lowest_form_eV": {"r²SCAN": 2.4}}, {"form": "F", "Cu": {"height_A": 1.98, "neighbours_A": {"W": [2.44, 2.45, 2.54, 2.66, 2.69, 2.73, 2.82, 2.86, 2.96, 3.08]}, "next_atom_beyond_those_A": 3.62, "Voronoi_volume_A3": 15.1, "from_the_nearest_W_site_A": 0.52, "Bader_charge_e": -0.52}, "W_atom_farthest_off_a_site": {"height_A": 0.01, "neighbours_A": {"W": [2.42, 2.63, 2.65, 2.67, 2.67, 2.69, 2.93, 2.95, 3.06, 3.14]}, "next_atom_beyond_those_A": 3.23, "Voronoi_volume_A3": 15.8, "from_the_nearest_W_site_A": 1.55}, "Cu_to_that_A": 4.17, "host_atoms_well_off_their_sites": 3, "over_the_lowest_form_eV": {"r²SCAN": 2.75}}], "lowest_form_over_the_lowest_state_of_Cu_here_eV": {"r²SCAN": 1.33, "PBEsol": 1.5, "RPBE": 1.41}, "main_hops": [{"hop": 1, "between_forms": ["A", "B"], "atoms_that_move_A": [["Cu", 3.17], ["W", 0.8]], "Cu_at_the_top": {"height_A": 0.28, "neighbours_A": {"W": [2.27, 2.38, 2.4, 2.51, 2.52, 2.73, 2.79]}, "next_atom_beyond_those_A": 3.41, "Voronoi_volume_A3": 14.9, "Bader_charge_e": -0.64}, "top_over_its_two_ends_eV": {"r²SCAN": [0.71, 0.61]}, "top_over_the_lowest_form_eV": {"r²SCAN": 0.71}}, {"hop": 2, "between_forms": ["C", "B"], "atoms_that_move_A": [["Cu", 3.02]], "Cu_at_the_top": {"height_A": 0.29, "neighbours_A": {"W": [2.27, 2.38, 2.39, 2.52, 2.52, 2.73, 2.78]}, "next_atom_beyond_those_A": 3.45, "Voronoi_volume_A3": 14.9, "Bader_charge_e": -0.64}, "top_over_its_two_ends_eV": {"r²SCAN": [0.34, 0.64]}, "top_over_the_lowest_form_eV": {"r²SCAN": 0.73}}, {"hop": 3, "between_forms": ["D", "E"], "atoms_that_move_A": [["Cu", 2.47], ["W", 2.13], ["W", 1.68], ["W", 1.53], ["W", 0.82]], "Cu_at_the_top": {"height_A": 1.18, "neighbours_A": {"W": [2.4, 2.46, 2.5, 2.72, 2.72, 2.78, 2.91, 3.0]}, "next_atom_beyond_those_A": 3.05, "Voronoi_volume_A3": 15.5, "Bader_charge_e": -0.43}, "top_over_its_two_ends_eV": {"r²SCAN": [2.31, 0.51]}, "top_over_the_lowest_form_eV": {"r²SCAN": 2.91}}, {"hop": 4, "between_forms": ["D", "F"], "atoms_that_move_A": [["W", 2.36], ["W", 1.92], ["W", 1.64], ["W", 1.42]], "W_at_the_top": {"height_A": 0.62, "neighbours_A": {"Cu": [2.31], "W": [2.59, 2.62, 2.62, 2.63, 2.87, 2.95, 2.97, 2.98]}, "next_atom_beyond_those_A": 3.26, "Voronoi_volume_A3": 15.7, "Bader_charge_e": 0.06}, "top_over_its_two_ends_eV": {"r²SCAN": [2.63, 0.48]}, "top_over_the_lowest_form_eV": {"r²SCAN": 3.23}}], "lowest_route_along_[001]": {"hops_in_a_repeat": 5, "repeat_A": {"[001]": 12.68, "[1-20]": 0.0}, "highest_hop": 2, "migration_barrier_eV": {"r²SCAN": 0.73, "PBEsol": 0.56, "RPBE": 0.57}}, "lowest_route_along_[1-20]": {"hops_in_a_repeat": 11, "repeat_A": {"[001]": 0.0, "[1-20]": 7.09}, "highest_hop": 4, "migration_barrier_eV": {"r²SCAN": 3.23, "PBEsol": 2.92, "RPBE": 2.79}}}], "result": {"in the perfect crystal": {"carried_in_r²SCAN_by": "Cu in place of W, with one W vacancy", "activation_energy_eV": {"r²SCAN": 5.3, "PBEsol": 5.01, "RPBE": 4.75}}, "along [001]": {"carried_in_r²SCAN_by": "Cu as an interstitial, or on a site beside an interstitial W atom", "activation_energy_eV": {"r²SCAN": 2.06, "PBEsol": 2.05, "RPBE": 1.98}}, "along [1-20]": {"carried_in_r²SCAN_by": "Cu in place of W, with one W vacancy", "activation_energy_eV": {"r²SCAN": 4.3, "PBEsol": 4.24, "RPBE": 3.93}}, "segregation_energy_eV_negative_if_bound": {"r²SCAN": -1.68, "PBEsol": -1.57, "RPBE": -1.46}, "easiest_top_over_the_lowest_state_in_the_perfect_crystal_eV": {"r²SCAN": 0.39, "PBEsol": 0.49, "RPBE": 0.52}, "easiest_direction_less_the_perfect_crystal_eV": {"r²SCAN": -3.24, "PBEsol": -2.95, "RPBE": -2.78}, "agreement": "The methods agree on the sign. In r²SCAN, PBEsol and RPBE the activation energy is lower along the boundary. They span 0.46 eV, or 14% of the largest.", "with_the_segregation_energy_counted": {"about": "That difference plus the segregation energy is the change in the activation energy of the flux of Cu, while it's dilute and in equilibrium with the perfect crystal. A strongly bound one soon fills its sites, and then gains less.", "easiest_direction_less_the_perfect_crystal_eV": {"r²SCAN": -4.91, "PBEsol": -4.52, "RPBE": -4.24}, "agreement": "The methods agree on the sign. In r²SCAN, PBEsol and RPBE that flux has a lower activation energy along the boundary. They span 0.67 eV, or 14% of the largest."}, "log10_rates": {"about": "The common logarithm of (kT/h) exp(−E/kT), per second, with that activation energy as E. The prefactor is assumed, and entropies and correlation are left out, so it may be off by a few powers of ten.", "at_100_C": {"easiest direction": {"r²SCAN": -14.9, "PBEsol": -14.8, "RPBE": -13.9, "spread": 1.0}, "perfect crystal": {"r²SCAN": -58.7, "PBEsol": -54.8, "RPBE": -51.3, "spread": 7.4}}, "at_400_C": {"easiest direction": {"r²SCAN": -2.3, "PBEsol": -2.2, "RPBE": -1.7, "spread": 0.6}, "perfect crystal": {"r²SCAN": -26.5, "PBEsol": -24.4, "RPBE": -22.4, "spread": 4.1}}}}, "structures": {"of": "Cu as an interstitial, or on a site beside an interstitial W atom, at the boundary, relaxed in r²SCAN", "cell_A": [[12.676, 0.0, 0.0], [0.0, 7.0861, 0.0], [0.0, 0.0, 26.4684]], "boundary_at_z_A": 13.23, "symbols": "W W W W W W W W W W W W W W W W W W W W W W W W W W W W W W W W W W W W W W W W W W W W W W W W W W W W W W W W W W W W W W W W W W W W W W W W W W W W W W W W W W W W W W W W W W W W W W W W W W W W W W W W W W W W W W W W W W W W W W W W W W W W W W W W W W W W W W W W W W W W W W W W W W Cu", "lowest_form_A": [[3.17, 1.64, 0.0], [10.77, 1.75, 0.14], [0.67, 1.76, 0.32], [5.54, 4.14, 1.03], [8.75, 4.18, 1.05], [2.37, 4.17, 1.06], [11.91, 4.21, 1.06], [7.13, 6.47, 1.43], [4.02, 6.43, 1.46], [10.3, 6.39, 1.52], [0.83, 6.36, 1.56], [5.5, 6.36, 24.9], [8.72, 6.39, 24.95], [2.32, 6.43, 25.01], [11.88, 6.47, 25.04], [7.11, 4.21, 25.4], [3.97, 4.17, 25.41], [10.26, 4.18, 25.42], [0.79, 4.14, 25.44], [5.67, 1.76, 26.15], [8.24, 1.75, 26.32], [5.58, 1.44, 2.28], [8.81, 1.42, 2.39], [2.4, 1.39, 2.48], [11.93, 1.38, 2.52], [7.18, 3.55, 3.08], [3.99, 3.54, 3.09], [10.37, 3.54, 3.11], [0.82, 3.53, 3.13], [5.61, 5.7, 3.68], [8.78, 5.69, 3.73], [2.43, 5.68, 3.75], [11.94, 5.68, 3.78], [7.2, 0.7, 4.43], [4.03, 0.7, 4.46], [10.36, 0.7, 4.5], [0.85, 0.69, 4.52], [5.62, 2.84, 5.15], [8.79, 2.84, 5.19], [2.44, 2.84, 5.22], [11.95, 2.84, 5.25], [7.21, 4.97, 5.84], [4.03, 4.96, 5.85], [10.38, 4.97, 5.89], [0.86, 4.97, 5.91], [5.63, 0.0, 6.53], [8.8, 0.0, 6.58], [2.45, 7.08, 6.6], [11.97, 7.08, 6.64], [7.23, 2.13, 7.26], [4.04, 2.12, 7.28], [10.39, 2.12, 7.34], [0.87, 2.12, 7.35], [5.64, 4.25, 7.93], [8.82, 4.25, 7.96], [2.47, 4.25, 8.01], [11.98, 4.24, 8.05], [7.24, 6.39, 8.65], [4.06, 6.37, 8.65], [10.41, 6.38, 8.73], [0.9, 6.37, 8.78], [5.68, 1.43, 9.32], [8.82, 1.41, 9.44], [2.48, 1.39, 9.43], [11.99, 1.38, 9.52], [7.23, 3.56, 10.05], [4.08, 3.56, 10.06], [10.39, 3.54, 10.12], [0.92, 3.54, 10.16], [5.68, 5.7, 10.67], [8.82, 5.68, 10.72], [2.57, 5.68, 10.87], [11.99, 5.63, 10.94], [7.28, 0.7, 11.64], [4.26, 0.73, 11.34], [10.42, 0.66, 11.74], [0.85, 0.59, 11.77], [5.66, 2.84, 12.1], [8.75, 2.96, 12.18], [2.48, 2.77, 12.15], [11.92, 2.95, 12.21], [7.04, 5.35, 12.9], [4.5, 5.02, 13.08], [9.5, 5.55, 13.24], [1.82, 5.03, 13.39], [11.97, 5.35, 13.57], [7.09, 2.95, 14.26], [3.86, 2.77, 14.32], [10.26, 2.95, 14.29], [0.68, 2.83, 14.38], [5.48, 0.58, 14.69], [8.59, 0.66, 14.72], [2.07, 0.73, 15.13], [11.73, 0.7, 14.83], [7.02, 5.63, 15.52], [3.76, 5.67, 15.6], [10.19, 5.68, 15.75], [0.65, 5.69, 15.8], [5.42, 3.54, 16.31], [8.63, 3.53, 16.35], [2.26, 3.56, 16.4], [11.78, 3.56, 16.42], [7.02, 1.38, 16.95], [3.85, 1.39, 17.04], [10.19, 1.41, 17.03], [0.65, 1.42, 17.15], [5.44, 6.37, 17.69], [8.6, 6.38, 17.74], [2.28, 6.37, 17.82], [11.77, 6.39, 17.82], [7.03, 4.24, 18.42], [3.87, 4.25, 18.46], [10.2, 4.25, 18.5], [0.7, 4.25, 18.54], [5.47, 2.12, 19.12], [8.62, 2.12, 19.13], [2.29, 2.12, 19.19], [11.78, 2.13, 19.2], [7.05, 7.08, 19.82], [3.88, 7.08, 19.86], [10.21, 0.0, 19.89], [0.71, 0.0, 19.93], [5.47, 4.97, 20.56], [8.63, 4.97, 20.58], [2.31, 4.96, 20.62], [11.8, 4.97, 20.63], [7.06, 2.84, 21.22], [3.9, 2.84, 21.25], [10.22, 2.84, 21.28], [0.72, 2.84, 21.32], [5.49, 0.69, 21.95], [8.65, 0.7, 21.97], [2.31, 0.7, 22.01], [11.82, 0.71, 22.04], [7.07, 5.68, 22.69], [3.91, 5.68, 22.72], [10.24, 5.69, 22.74], [0.73, 5.7, 22.78], [5.51, 3.53, 23.34], [8.65, 3.54, 23.36], [2.35, 3.54, 23.38], [11.83, 3.55, 23.39], [7.09, 1.38, 23.95], [3.94, 1.4, 23.99], [10.2, 1.41, 24.08], [0.76, 1.44, 24.18], [3.16, 0.08, 13.23]], "top_of_the_easiest_route_A": [[3.17, 1.64, 0.0], [10.77, 1.75, 0.14], [0.67, 1.76, 0.32], [5.54, 4.14, 1.03], [8.75, 4.18, 1.05], [2.37, 4.17, 1.06], [11.91, 4.21, 1.06], [7.13, 6.47, 1.43], [4.02, 6.43, 1.46], [10.3, 6.39, 1.52], [0.83, 6.36, 1.56], [5.5, 6.36, 24.9], [8.72, 6.39, 24.95], [2.32, 6.43, 25.01], [11.88, 6.47, 25.04], [7.11, 4.21, 25.4], [3.97, 4.17, 25.41], [10.26, 4.18, 25.42], [0.79, 4.14, 25.44], [5.67, 1.76, 26.15], [8.24, 1.75, 26.32], [5.56, 1.45, 2.29], [8.78, 1.42, 2.39], [2.38, 1.4, 2.48], [11.9, 1.38, 2.51], [7.16, 3.55, 3.08], [3.97, 3.55, 3.1], [10.34, 3.55, 3.11], [0.8, 3.54, 3.12], [5.57, 5.71, 3.69], [8.73, 5.7, 3.73], [2.4, 5.69, 3.75], [11.9, 5.68, 3.76], [7.15, 0.71, 4.44], [3.99, 0.71, 4.47], [10.31, 0.71, 4.49], [0.81, 0.7, 4.51], [5.56, 2.85, 5.17], [8.73, 2.85, 5.19], [2.4, 2.85, 5.21], [11.9, 2.85, 5.23], [7.14, 4.98, 5.86], [3.98, 4.98, 5.86], [10.31, 4.98, 5.87], [0.81, 4.98, 5.89], [5.57, 0.02, 6.56], [8.72, 0.01, 6.58], [2.4, 7.1, 6.59], [11.89, 7.09, 6.61], [7.14, 2.13, 7.3], [3.98, 2.13, 7.3], [10.31, 2.14, 7.3], [0.81, 2.13, 7.32], [5.56, 4.26, 7.96], [8.72, 4.27, 7.99], [2.4, 4.26, 7.98], [11.9, 4.27, 8.01], [7.15, 6.39, 8.7], [3.98, 6.41, 8.69], [10.31, 6.38, 8.69], [0.79, 6.39, 8.72], [5.56, 1.42, 9.43], [8.7, 1.42, 9.39], [2.39, 1.42, 9.44], [11.91, 1.42, 9.4], [7.12, 3.56, 10.1], [3.97, 3.57, 10.08], [10.31, 3.59, 10.09], [0.82, 3.56, 10.11], [5.55, 5.71, 10.72], [8.68, 5.67, 10.88], [2.4, 5.71, 10.72], [11.94, 5.67, 10.89], [7.13, 0.69, 11.67], [3.97, 0.74, 11.67], [10.31, 0.76, 11.35], [0.81, 0.68, 11.68], [5.53, 2.92, 12.16], [8.68, 2.85, 12.13], [2.4, 2.92, 12.16], [11.93, 2.86, 12.14], [6.5, 5.44, 13.17], [3.97, 5.36, 12.9], [8.96, 5.05, 13.58], [1.44, 5.42, 13.18], [11.66, 5.07, 13.58], [7.12, 2.89, 14.3], [3.96, 2.97, 14.26], [10.3, 2.77, 14.31], [0.8, 2.88, 14.3], [5.48, 0.61, 14.66], [8.5, 0.71, 14.97], [2.43, 0.62, 14.67], [12.08, 0.71, 14.98], [7.12, 5.65, 15.72], [3.95, 5.62, 15.54], [10.3, 5.69, 15.8], [0.79, 5.65, 15.73], [5.53, 3.52, 16.35], [8.72, 3.53, 16.39], [2.37, 3.52, 16.36], [11.87, 3.53, 16.39], [7.09, 1.4, 17.05], [3.95, 1.37, 16.96], [10.29, 1.39, 17.07], [0.81, 1.4, 17.06], [5.52, 6.37, 17.74], [8.7, 6.37, 17.79], [2.38, 6.37, 17.75], [11.89, 6.37, 17.8], [7.12, 4.24, 18.47], [3.95, 4.24, 18.46], [10.29, 4.24, 18.51], [0.78, 4.24, 18.5], [5.52, 2.11, 19.14], [8.7, 2.11, 19.17], [2.37, 2.11, 19.16], [11.88, 2.11, 19.18], [7.11, 7.07, 19.86], [3.94, 7.07, 19.85], [10.3, -0.01, 19.9], [0.79, -0.01, 19.9], [5.52, 4.96, 20.58], [8.7, 4.96, 20.6], [2.36, 4.96, 20.6], [11.88, 4.96, 20.62], [7.11, 2.83, 21.24], [3.94, 2.83, 21.24], [10.28, 2.83, 21.29], [0.78, 2.83, 21.3], [5.52, 0.69, 21.96], [8.7, 0.69, 21.98], [2.35, 0.7, 22.0], [11.87, 0.7, 22.03], [7.11, 5.67, 22.7], [3.94, 5.68, 22.71], [10.29, 5.69, 22.75], [0.78, 5.7, 22.77], [5.54, 3.53, 23.34], [8.68, 3.54, 23.36], [2.37, 3.54, 23.37], [11.86, 3.54, 23.39], [7.11, 1.38, 23.96], [3.96, 1.39, 23.99], [10.23, 1.41, 24.08], [0.78, 1.44, 24.18], [10.29, 0.1, 13.52]]}, "notes_on_the_results": {"doubts": ["For Cu as an interstitial, or on a site beside an interstitial W atom, at the boundary: its highest hop along [1-20] moves 4 atoms at once, by 7.3 Å in all, in a cell only 7.1 Å wide, so its barrier may depend on that width."]}, "run_times": ["search for forms and paths on the learned potential PET-MAD, 28 runs (127 to 147 atoms): 2 to 1,588 s each on 8 vCPUs (AMD EPYC, Intel Xeon).", "search for forms and paths on the learned potential PET-MAD, 2 runs (145 to 147 atoms): 4,197 to 7,432 s each on 16 vCPUs (AMD EPYC, Intel Xeon).", "force constants on the learned potential PET-MAD, from which DFT's optimiser starts, 25 runs (145 to 147 atoms): 35 to 364 s each on 8 vCPUs (AMD EPYC, Intel Xeon).", "r²SCAN relaxations of forms, paths and saddles in the DFT code, 30 runs (145 to 147 atoms): 15 to 253 s each on one H100.", "r²SCAN single point, with a search for lower electronic states, in the DFT code, 36 runs (127 to 147 atoms): 34 to 65 s each on one H100.", "PBEsol stresses of the perfect crystal, for its lattice, in the DFT code (1 atoms): 4 s on 16 vCPUs (AMD EPYC).", "PBEsol single point, with a search for lower electronic states, in the DFT code, 16 runs (127 to 147 atoms): 16 to 44 s each on one H100.", "RPBE stresses of the perfect crystal, for its lattice, in the DFT code (1 atoms): 5 s on 16 vCPUs (AMD EPYC).", "RPBE single point, with a search for lower electronic states, in the DFT code, 16 runs (127 to 147 atoms): 16 to 31 s each on one H100.", "r²SCAN relaxations of forms, paths and saddles in the DFT code, 6 runs (127 to 128 atoms): 354 to 1,187 s each on 8 vCPUs (AMD EPYC 9755).", "PBEsol single point, with a search for lower electronic states, in the DFT code (128 atoms): 95 s on 16 vCPUs (AMD EPYC).", "RPBE single point, with a search for lower electronic states, in the DFT code (128 atoms): 134 s on 16 vCPUs (AMD EPYC)."]}